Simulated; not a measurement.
{"formula": "SrW4O12", "space_group": "Im-3m", "property": "electric field gradients and quadrupole couplings", "method": {"name": "r²SCAN+U (U = 3 eV on W)", "program": "dft", "known_error": "In our tests on 74 crystals, none a known magnet or with a U, 83 quadrupole couplings lay typically 10% from the measured ones, but small ones can be far off, and in four salts with nearly degenerate d orbitals Fe's Mössbauer splittings were mostly 1.6 to 3 times too large."}, "notes": ["The gradients are for atoms at rest. Vzz is the tensor's principal value of largest size. A coupling is the size of eQVzz/h, for the isotope's tabulated quadrupole moment Q (Stone, IAEA, INDC(NDS)-0833, 2021).", "Spin–orbit coupling is left out, which can move the gradients at and beside W. In our tests it moved some heavy elements' by next to nothing, and Bi's in Bi₂Se₃ by over half.", "We haven't compared a gradient at W with measurement, so the known error doesn't cover it.", "The gradients are those of the magnetic state, whose order, uneven filling of the orbitals or slight distortion can give a site a gradient or an asymmetry that the structure's symmetry forbids. Where it makes a site's atoms differ, the largest is given. An NQR line leaves out the hyperfine field of that order, which would split it.", "The remaining notes are on the crystal's structure and ground state.", "r²SCAN+U can choose the wrong magnetic order, or give one to a crystal that really has none."], "caution": "Some of these results are doubtful; see the notes after them.", "structure": {"cell": {"a": 7.691}, "sites": [["Sr", "2a", 0, 0, 0], ["W", "8c", 0.25, 0.25, 0.25], ["O", "24h", 0, 0.2463, 0.2463]], "relaxed_in": "r²SCAN+U (U = 3 eV on W)", "starting_structure": "a calculated one from the Alexandria database"}, "values": {"sites": {"Sr": {"Vzz_1e21_V_per_m2": 0.0}, "W": {"Vzz_1e21_V_per_m2": -7.15, "asymmetry": 0.0}, "O": {"Vzz_1e21_V_per_m2": 3.47, "asymmetry": 0.39, "Vzz_axis": "along ⟨100⟩ (towards a neighbouring W)", "isotope": "17O", "quadrupole_coupling_size_MHz": 2.15, "highest_NQR_line_MHz": 0.627}}}, "ground_state": {"method": "r²SCAN+U", "program": "dft", "energy_above_hull_meV_per_atom": 32, "magnetic_order": "ferromagnetic", "kind_of_order_is_decided_in_this_method": false}, "notes_on_the_results": {"notes": ["By Löwdin's projections, O's p orbital along the axis of Vzz holds 1.59 electrons, and the two across it 1.67 each on average. These counts move charge from anions to cations, so they compare only between sites with like neighbours, and to about 0.03 electron. In our tests an imbalance of under 0.2 electron followed the gradient poorly.", "At W, a coarser mesh of k-points may change the gradient by up to a quarter, or by 0.04 × 10²¹ V/m² where it is small.", "The remaining notes are on the crystal's structure and ground state.", "The ground state's Fermi level lies about 1.3 eV above a gap of about 1.0 eV, with 2 electrons between them for every 17 atoms.", "The crystal comes out as a metal with its U, which suits insulators: a U favours moments, and an order of charges or orbitals that would open a gap can be missed.", "The moments vanish in a run with spin–orbit coupling, so the magnetic order that is given may exist only without it."]}, "run_times": {"this_property": ["r²SCAN+U single point with electric field gradients, 2 runs (17 atoms, spin-polarised): 23 s (10×10×10 k-mesh) and 72 s (8×8×8 k-mesh) on 16 vCPUs (AMD EPYC).", "r²SCAN+U single point (17 atoms, 10×10×10 k-mesh, spin-polarised): 24 s on 16 vCPUs (AMD EPYC).", "Together these used 32 vCPU-minutes."]}}